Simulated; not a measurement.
{"material": "Tl(0001) on PdCoO₂(01−11) (delafossite structure)", "family": "metal films on metallic oxides", "design": {"metal": "Tl(0001)", "substrate": "PdCoO2(01-11)"}, "interface": "Tl(0001) on PdCoO₂(01−11) (delafossite structure)", "metal_structure": "hcp", "model": "A clean film on a clean face, at 0 K. It is strained to a common cell with at least six of its atoms to a layer, and never to a smaller one or a multiple of that, even where the two lattices match, so it usually meets the face at many different sites. The work of adhesion is the work to part them, or twice the metal's surface energy if that is less. The contact angle follows from it by the Young–Dupré equation.", "method": "r²SCAN+rVV10 with PAW at 450 eV, in the DFT code. The learned potential PET-MAD searched for the face's reconstruction and the film's placing, and DFT relaxed the lowest that it found, with the ceramic's lower half held and the film's outer layers rigid. There is no dipole correction. Each material's crystal and surface energy, and an insulator's band edges, were calculated once beforehand, and aren't among this design's timed runs.", "check_against_measurements": {"summary": "No measurement of wetting was found for these crystals, so the values are unchecked. On insulating oxides and halides, the same method's changes were 0.73 J/m² off, against 0.84 for predicting none.", "properties": {}}, "warnings": ["To fit the cell, the film is strained by over 7% in one direction, far more than a thick film would hold. The work to part is that strained film's, while the metal's surface energy, which sets the contact angle and caps the work of adhesion, is the unstrained one."], "caution": "Some of these results are doubtful; see the notes after them.", "work_of_adhesion_J_per_m2": 0.94, "work_to_part_J_per_m2": 1.64, "work_to_part_before_sides_relax_J_per_m2": 1.9, "work_to_part_by_PET_MAD_J_per_m2": 1.35, "given_back_as_sides_relax_J_per_m2": {"film": 0.13, "ceramic": 0.13}, "contact_angle_degrees": 0, "metal_surface_energy_J_per_m2": 0.47, "ceramic_surface_energy_mean_of_both_faces_J_per_m2": 2.19, "first_layer_above_highest_ceramic_atom_angstrom": 1.4, "first_layer_to_nearest_ceramic_atom": {"Tl–Co": {"least_angstrom": 2.76, "mean_angstrom": 3.37, "film_atoms": 10, "film_atoms_near_the_least": 4, "near_means_within_angstrom": 0.35}, "Tl–O": {"least_angstrom": 2.31, "mean_angstrom": 2.77, "film_atoms": 10, "film_atoms_near_the_least": 5, "near_means_within_angstrom": 0.35}, "Tl–Pd": {"least_angstrom": 2.8, "mean_angstrom": 3.25, "film_atoms": 10, "film_atoms_near_the_least": 6, "near_means_within_angstrom": 0.35}}, "in_the_top_angstrom_of_a_cell_of_the_bare_face": "3 O, 1 Pd and 1 Co", "area_angstrom2": 100.7, "film_principal_strains": [0.0411, -0.0829], "angle_as_laid_between_film_shortest_in_plane_bond_and_face_shortest_repeat_degrees": 31.2, "k_mesh": [5, 2, 1], "crystals": ["PdCoO₂ is indexed in R-3m, with a = 2.814 Å, c = 17.721 Å, as DFT relaxed it. It started from the Materials Project's entry mp-18919, which PET-MAD relaxed first."], "structure_relaxed_by_PET_MAD": {"cell_angstrom": [[-0.441, 5.61, 0.0], [-17.943, 0.0, 0.0], [0.0, 0.0, 30.49]], "elements": ["Co", "Co", "O", "O", "Pd", "Pd", "O", "O", "Co", "Co", "O", "O", "Pd", "Pd", "O", "O", "Co", "Co", "O", "O", "Pd", "Pd", "O", "O", "Co", "Co", "O", "O", "Pd", "Pd", "O", "O", "Co", "Co", "O", "O", "Pd", "Pd", "O", "O", "Co", "Co", "O", "O", "Pd", "Pd", "O", "O", "Co", "Co", "O", "O", "Pd", "Pd", "O", "O", "Co", "Co", "O", "O", "Pd", "Pd", "O", "O", "Co", "Co", "O", "O", "Pd", "Pd", "O", "O", "Co", "Co", "O", "O", "Pd", "Pd", "O", "O", "Co", "Co", "O", "O", "Pd", "Pd", "O", "O", "Tl", "Tl", "Tl", "Tl", "Tl", "Tl", "Tl", "Tl", "Tl", "Tl", "Tl", "Tl", "Tl", "Tl", "Tl", "Tl", "Tl", "Tl", "Tl", "Tl", "Tl", "Tl", "Tl", "Tl", "Tl", "Tl", "Tl", "Tl", "Tl", "Tl", "Tl", "Tl", "Tl", "Tl", "Tl", "Tl", "Tl", "Tl", "Tl", "Tl"], "positions_angstrom": [[-8.29, 2.172, 6.408], [-8.51, 4.977, 6.408], [-3.788, 1.113, 6.125], [-4.009, 3.918, 6.125], [-5.761, 0.959, 6.102], [-5.981, 3.764, 6.102], [-7.664, 0.81, 5.5], [-7.885, 3.615, 5.5], [-2.957, 2.59, 6.813], [-3.178, 5.395, 6.813], [-15.745, 1.584, 6.949], [-15.965, 4.389, 6.949], [-17.675, 1.432, 7.269], [-17.895, 4.237, 7.269], [-1.731, 1.275, 7.46], [-1.951, 4.08, 7.46], [-14.672, 0.257, 7.627], [-14.892, 3.062, 7.627], [-9.649, 2.064, 7.639], [-9.87, 4.869, 7.639], [-11.642, 1.907, 8.017], [-11.863, 4.712, 8.017], [-13.644, 1.749, 8.253], [-13.864, 4.554, 8.253], [-8.536, 0.741, 8.374], [-8.757, 3.546, 8.374], [-3.641, 2.536, 8.519], [-3.862, 5.341, 8.519], [-5.633, 2.38, 8.736], [-5.854, 5.185, 8.736], [-7.593, 2.226, 9.066], [-7.814, 5.031, 9.066], [-2.47, 1.217, 9.197], [-2.691, 4.022, 9.197], [-15.313, 0.207, 9.355], [-15.533, 3.012, 9.355], [-17.281, 0.052, 9.616], [-17.501, 2.857, 9.616], [-1.527, 2.702, 9.886], [-1.748, 5.507, 9.886], [-14.364, 1.693, 10.017], [-14.585, 4.498, 10.017], [-9.258, 0.683, 10.148], [-9.479, 3.488, 10.148], [-11.239, 0.525, 10.412], [-11.46, 3.338, 10.41], [-13.211, 0.37, 10.712], [-13.43, 3.176, 10.708], [-8.312, 2.173, 10.824], [-8.531, 4.978, 10.819], [-3.209, 1.161, 10.939], [-3.428, 3.967, 10.938], [-5.184, 1.01, 11.182], [-5.404, 3.814, 11.176], [-7.145, 0.856, 11.488], [-7.363, 3.66, 11.481], [-2.27, 2.649, 11.627], [-2.489, 5.449, 11.627], [-15.083, 1.622, 11.778], [-15.303, 4.429, 11.776], [-17.065, 1.473, 12.002], [-17.284, 4.28, 11.992], [-1.104, 1.326, 12.29], [-1.321, 4.132, 12.292], [-13.915, 0.31, 12.519], [-14.137, 3.096, 12.507], [-9.014, 2.124, 12.593], [-9.232, 4.939, 12.58], [-11.006, 1.965, 12.749], [-11.224, 4.771, 12.8], [-12.934, 1.791, 13.099], [-13.159, 4.592, 13.102], [-7.822, 0.813, 13.266], [-8.053, 3.614, 13.262], [-3.014, 2.599, 13.382], [-3.228, 5.386, 13.385], [-5.016, 2.46, 13.627], [-5.223, 5.237, 13.621], [-6.973, 2.296, 13.995], [-7.186, 5.091, 13.984], [-1.825, 1.269, 14.032], [-2.046, 4.075, 14.071], [-14.712, 0.193, 14.2], [-14.954, 3.003, 14.174], [-16.687, 0.07, 14.375], [-16.92, 2.891, 14.37], [-0.951, 2.734, 14.748], [-1.166, 5.569, 14.749], [-15.325, 7.186, 16.161], [-13.644, 4.426, 15.411], [-19.018, 6.974, 16.85], [-16.956, 4.277, 16.841], [-22.599, 6.808, 16.005], [-20.89, 4.074, 16.659], [-26.498, 6.882, 16.251], [-24.31, 4.005, 16.185], [-29.952, 7.07, 15.431], [-27.863, 4.138, 15.272], [-14.971, 4.278, 19.439], [-13.524, 7.122, 19.283], [-18.899, 4.238, 19.468], [-17.095, 7.061, 19.526], [-22.613, 4.205, 19.423], [-21.065, 7.036, 19.429], [-26.165, 4.223, 19.304], [-24.557, 7.004, 19.022], [-29.541, 4.279, 18.19], [-28.133, 7.02, 19.389], [-15.329, 7.778, 22.232], [-13.314, 4.973, 22.232], [-18.918, 7.778, 22.232], [-16.903, 4.973, 22.232], [-22.506, 7.778, 22.232], [-20.491, 4.973, 22.232], [-26.095, 7.778, 22.232], [-24.08, 4.973, 22.232], [-29.683, 7.778, 22.232], [-27.668, 4.973, 22.232], [-15.035, 4.038, 24.99], [-13.461, 6.843, 24.99], [-18.623, 4.038, 24.99], [-17.05, 6.843, 24.99], [-22.212, 4.038, 24.99], [-20.638, 6.843, 24.99], [-25.801, 4.038, 24.99], [-24.227, 6.843, 24.99], [-29.389, 4.038, 24.99], [-27.816, 6.843, 24.99]]}, "structure_relaxed_by_DFT": {"cell_angstrom": [[-0.441, 5.61, 0.0], [-17.943, 0.0, 0.0], [0.0, 0.0, 30.49]], "elements": ["Co", "Co", "O", "O", "Pd", "Pd", "O", "O", "Co", "Co", "O", "O", "Pd", "Pd", "O", "O", "Co", "Co", "O", "O", "Pd", "Pd", "O", "O", "Co", "Co", "O", "O", "Pd", "Pd", "O", "O", "Co", "Co", "O", "O", "Pd", "Pd", "O", "O", "Co", "Co", "O", "O", "Pd", "Pd", "O", "O", "Co", "Co", "O", "O", "Pd", "Pd", "O", "O", "Co", "Co", "O", "O", "Pd", "Pd", "O", "O", "Co", "Co", "O", "O", "Pd", "Pd", "O", "O", "Co", "Co", "O", "O", "Pd", "Pd", "O", "O", "Co", "Co", "O", "O", "Pd", "Pd", "O", "O", "Tl", "Tl", "Tl", "Tl", "Tl", "Tl", "Tl", "Tl", "Tl", "Tl", "Tl", "Tl", "Tl", "Tl", "Tl", "Tl", "Tl", "Tl", "Tl", "Tl", "Tl", "Tl", "Tl", "Tl", "Tl", "Tl", "Tl", "Tl", "Tl", "Tl", "Tl", "Tl", "Tl", "Tl", "Tl", "Tl", "Tl", "Tl", "Tl", "Tl"], "positions_angstrom": [[-8.29, 2.172, 6.408], [-8.51, 4.977, 6.408], [-3.788, 1.113, 6.125], [-4.009, 3.918, 6.125], [-5.761, 0.959, 6.102], [-5.981, 3.764, 6.102], [-7.664, 0.81, 5.5], [-7.885, 3.615, 5.5], [-2.957, 2.59, 6.813], [-3.178, 5.395, 6.813], [-15.745, 1.584, 6.949], [-15.965, 4.389, 6.949], [-17.675, 1.432, 7.269], [-17.895, 4.237, 7.269], [-1.731, 1.275, 7.46], [-1.951, 4.08, 7.46], [-14.672, 0.257, 7.627], [-14.892, 3.062, 7.627], [-9.649, 2.064, 7.639], [-9.87, 4.869, 7.639], [-11.642, 1.907, 8.017], [-11.863, 4.712, 8.017], [-13.644, 1.749, 8.253], [-13.864, 4.554, 8.253], [-8.536, 0.741, 8.374], [-8.757, 3.546, 8.374], [-3.641, 2.536, 8.519], [-3.862, 5.341, 8.519], [-5.633, 2.38, 8.736], [-5.854, 5.185, 8.736], [-7.593, 2.226, 9.066], [-7.814, 5.031, 9.066], [-2.47, 1.217, 9.197], [-2.691, 4.022, 9.197], [-15.313, 0.207, 9.355], [-15.533, 3.012, 9.355], [-17.281, 0.052, 9.616], [-17.501, 2.857, 9.616], [-1.527, 2.702, 9.886], [-1.748, 5.507, 9.886], [-14.364, 1.693, 10.017], [-14.585, 4.498, 10.017], [-9.258, 0.683, 10.148], [-9.479, 3.488, 10.148], [-11.232, 0.526, 10.399], [-11.452, 3.335, 10.401], [-13.199, 0.374, 10.698], [-13.419, 3.176, 10.697], [-8.31, 2.172, 10.819], [-8.528, 4.976, 10.814], [-3.219, 1.164, 10.933], [-3.438, 3.97, 10.93], [-5.19, 1.01, 11.186], [-5.413, 3.813, 11.172], [-7.146, 0.855, 11.482], [-7.364, 3.656, 11.477], [-2.278, 2.654, 11.616], [-2.497, 5.453, 11.616], [-15.09, 1.628, 11.772], [-15.31, 4.433, 11.769], [-17.072, 1.48, 12.003], [-17.292, 4.284, 11.991], [-1.113, 1.332, 12.276], [-1.328, 4.137, 12.277], [-13.918, 0.318, 12.502], [-14.138, 3.1, 12.493], [-9.028, 2.117, 12.563], [-9.243, 4.929, 12.547], [-11.021, 1.955, 12.728], [-11.227, 4.768, 12.77], [-12.951, 1.795, 13.117], [-13.169, 4.597, 13.096], [-7.851, 0.801, 13.245], [-8.088, 3.604, 13.26], [-3.035, 2.611, 13.34], [-3.248, 5.398, 13.343], [-5.03, 2.459, 13.591], [-5.238, 5.245, 13.589], [-6.989, 2.283, 13.977], [-7.199, 5.09, 13.955], [-1.858, 1.283, 14.008], [-2.076, 4.088, 14.043], [-14.728, 0.212, 14.169], [-14.962, 3.03, 14.155], [-16.707, 0.082, 14.332], [-16.938, 2.914, 14.338], [-0.969, 2.749, 14.707], [-1.182, 5.586, 14.7], [-15.249, 7.224, 16.068], [-13.658, 4.475, 15.392], [-18.944, 7.014, 16.818], [-16.888, 4.318, 16.807], [-22.657, 6.87, 16.031], [-20.743, 4.124, 16.711], [-26.381, 7.001, 16.235], [-24.286, 4.105, 16.202], [-29.812, 7.079, 15.457], [-27.843, 4.265, 15.308], [-14.916, 4.207, 19.271], [-13.522, 7.058, 19.107], [-18.856, 4.098, 19.356], [-17.03, 6.976, 19.392], [-22.683, 4.048, 19.292], [-21.085, 6.884, 19.242], [-26.256, 4.042, 19.134], [-24.599, 6.835, 19.072], [-29.606, 4.181, 18.067], [-28.187, 6.84, 19.274], [-15.308, 7.811, 22.007], [-13.293, 5.006, 22.007], [-18.896, 7.811, 22.007], [-16.882, 5.006, 22.007], [-22.485, 7.811, 22.007], [-20.47, 5.006, 22.007], [-26.074, 7.811, 22.007], [-24.059, 5.006, 22.007], [-29.662, 7.811, 22.007], [-27.648, 5.006, 22.007], [-15.014, 4.071, 24.765], [-13.44, 6.876, 24.765], [-18.602, 4.071, 24.765], [-17.029, 6.876, 24.765], [-22.191, 4.071, 24.765], [-20.617, 6.876, 24.765], [-25.78, 4.071, 24.765], [-24.206, 6.876, 24.765], [-29.368, 4.071, 24.765], [-27.794, 6.876, 24.765]]}, "work_of_adhesion_is_capped": "The calculated work to part is larger than the metal's own work of cohesion, so the work of adhesion is the latter. The work to part is the interface's, and a margin of under about 0.1 J/m² doesn't settle which would break first.", "notes_on_the_results": {"known_limit": "There is no Hubbard U, and no spin unless the metal is a magnet, so the oxide's metal ions at the cut face may be poorly described. ", "warnings": ["In every placing that PET-MAD tried, some atom left its layer, so this interface is not abrupt."]}, "run_times": ["search of a film's placings with PET-MAD (128 atoms): 119 s on 16 vCPUs (AMD EPYC).", "r²SCAN+rVV10 relaxation of a slab, 5 runs (40 to 128 atoms): 84 to 543 s each on 16 vCPUs (AMD EPYC, Intel Xeon)."]}